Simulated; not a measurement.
{"formula": "K2MgPu2Se6", "space_group": "C2/m", "property": "relaxed structure and formation energy", "method": {"name": "r²SCAN+rVV10", "program": "dft", "known_error": "On compounds of Pa to Cm in our tests, with or without rVV10, it missed over 50 measured formation enthalpies by 0.07 to 0.08 eV per atom and 147 volumes by 2.2% on average."}, "notes": ["A learned potential took the relaxation's first steps, and DFT finished it. No distortion of lower symmetry was looked for, except any that an order of spins or orbitals brings, so the crystal may be unstable against one.", "The values with spin–orbit coupling rest on a further run, with no atom moved and the spins started along c. All the others leave it out. With Pa to Cm we haven't tested the coupling's effect on the formation energy against measurement, and it can differ much between functionals and between programs.", "The hull is built from a list of measured and predicted phases of these elements, in the same method. Most of those were relaxed by a learned potential and then loosely by DFT, which in a few left the potential's cell as it was.", "In our tests the cohesive energies of Th to Cm missed by up to 1 eV per atom.", "The density takes Pu's mass number as 244.", "A label such as Se1 counts that element's sites, in the structure's order.", "The formation energy is relative to bcc K, hcp Mg, distorted δ-Pu (not its usual form, antiferromagnetic in r²SCAN+rVV10, unlike the real metal) and trigonal Se.", "Our list of phases has no other structure of this formula, so none was compared.", "A partly filled 5f shell has several states in r²SCAN, and a calculation can end in one that is up to 0.1 eV per atom above the lowest, with another gap and another ranking of the magnetic orders.", "The moments on plutonium are the spins alone, without the orbital moment, which opposes the spin and is usually as large or larger. The real moments on plutonium, and their order, may be quite different, or they may vanish. With five 5f electrons plutonium's real moment is about 1 μB at most, and with six it is zero, so a larger spin here doesn't mean a larger real moment.", "Plutonium has no stable isotope, so this crystal is radioactive.", "With spin–orbit coupling a gap in r²SCAN+rVV10 is usually too narrow, so it needn't be nearer the real one than the gap without.", "r²SCAN+rVV10 can choose the wrong magnetic order, or give one to a crystal that really has none."], "caution": "Some of these results are doubtful; see the notes after them.", "values": {"formation_energy_eV_per_atom": -1.553, "energy_above_hull_meV_per_atom": 60, "cohesive_energy_eV_per_atom": 4.03, "band_gap_eV": 0.48, "gap_is_direct": true, "least_direct_gap_eV": 0.48, "density_g_per_cm3": 5.31, "volume_Å3_per_atom": 30.24, "magnetic_order": "ferromagnetic", "kind_of_order_is_decided_in_this_method": false, "net_moment_μB_per_formula_unit": 8.0, "formation_energy_with_spin_orbit_eV_per_atom": -1.569, "band_gap_with_spin_orbit_eV": 0.35, "dimensions_of_bonding": 3, "is_polar": false, "nearest_neighbours_Å": {"Mg–Se": 2.78, "Pu–Se": 2.82, "K–Se": 3.28}, "neighbours": {"K": "6 Se (2 at 3.28, 2 at 3.29 and 2 at 3.30 Å) [KSe₆ octahedron, angles 76 to 104°]", "Mg": "6 Se (2 at 2.78 and 4 at 2.81 Å) [MgSe₆ octahedron, angles 87 to 93°]", "Pu": "6 Se (4 at 2.82 and 2 at 2.83 Å) [PuSe₆ octahedron, angles 85 to 95°]", "Se1": "1 Mg at 2.78 Å, 2 Pu at 2.83 Å and 2 K at 3.28 Å", "Se2": "1 Mg at 2.81 Å, 2 Pu at 2.82 Å and 2 K at 3.29 and 3.30 Å"}, "lowest_mixture_of_other_formulas": [{"formula": "KPuSe2", "space_group": "R-3m", "share_of_atoms": 0.519, "formation_energy_eV_per_atom": -1.837, "structure_is_from": "Alexandria"}, {"formula": "KPu2Se6", "space_group": "Immm", "share_of_atoms": 0.234, "formation_energy_eV_per_atom": -1.406, "structure_is_by_analogy": true}, {"formula": "MgSe", "space_group": "Fm-3m", "share_of_atoms": 0.182, "formation_energy_eV_per_atom": -1.473, "structure_is_from": "the Materials Project"}, {"formula": "K2Se3", "space_group": "Cmc2_1", "share_of_atoms": 0.065, "formation_energy_eV_per_atom": -0.957, "structure_is_from": "the Materials Project"}], "energy_above_that_mixture_meV_per_atom": 60}, "structure": {"cell": {"a": 7.158, "b": 12.136, "c": 7.988, "beta": 106.51}, "sites": [["K", "4g", 0, 0.1668, 0], ["Mg", "2c", 0, 0, 0.5], ["Pu", "4h", 0, 0.3339, 0.5], ["Se", "4i", 0.2606, 0, 0.2999], ["Se", "8j", 0.2326, 0.1663, 0.6997]], "relaxed_in": "r²SCAN+rVV10", "before_relaxation": {"source": "a calculated one from the Alexandria database", "space_group": "C2/m", "cell": {"a": 7.109, "b": 12.351, "c": 8.157, "beta": 106.65}, "sites": [["K", "4g", 0, 0.1653, 0], ["Mg", "2c", 0, 0, 0.5], ["Pu", "4h", 0, 0.3337, 0.5], ["Se", "4i", 0.2662, 0, 0.3057], ["Se", "8j", 0.2309, 0.1672, 0.6958]]}}, "notes_on_the_results": {"notes": ["Through its 6 Se, Mg shares edges with 6 Pu. Through its 6 Se, Pu shares edges with 3 Mg and 3 Pu. That count leaves out K.", "The magnetic order is undecided, since the lowest states are too close to rank with confidence.", "The band gap is direct, at Γ. Both edges of the gap belong to the majority spin. The conduction bands are as low at the zone-boundary point k = (0, 0, 0.5), to within 0.01 eV. r²SCAN puts the filled 5f levels of plutonium too high and the empty ones too low, so the real gap may be much wider than r²SCAN's. Here k is in the reciprocal axes of the conventional cell.", "Spin–orbit coupling changes the gap by at most a third, and on average narrows the direct gaps by under a third of the least one, so the bands are taken not to be inverted by it."]}, "run_times": {"relaxation_and_ground_state": ["The learned potential PET-OMat, first guess at the structure, which DFT may not use (11 atoms): 10 s on 4 vCPUs (AMD EPYC).", "r²SCAN+rVV10 single point, 7 runs (11 atoms, spin-polarised): from 2.3 min (48 k-points, light settings) to 4.0 min (30 k-points) on 4 vCPUs (Intel Xeon), summing to 20 min.", "r²SCAN+rVV10 single point, 16 runs (spin-polarised): from 47 s (22 atoms, 21 k-points, light settings) to 31 min (44 atoms, 12 k-points, light settings) on 16 vCPUs (Intel Xeon), summing to 64 min.", "r²SCAN+rVV10 relaxation, 2 runs (spin-polarised): 4.2 min (11 atoms, 4×4×4 k-mesh, 7 steps) and 7.2 min (22 atoms, 30 k-points, 6 steps) on 16 vCPUs (Intel Xeon).", "r²SCAN+rVV10 single point, with its SCF unconverged (44 atoms, 12 k-points, spin-polarised, light settings): 34 min on 16 vCPUs (Intel Xeon).", "r²SCAN+rVV10 single point with band energies, 3 runs (11 atoms, spin-polarised): from 59 s (36 k-points, bands at 17 k-points) to 2.3 min (144 k-points, bands at 136 k-points) on 16 vCPUs (Intel Xeon), summing to 4.5 min.", "r²SCAN+rVV10+SOC single point with band energies, 2 runs (11 atoms, 36 k-points): 2.5 min (bands at 17 k-points) and 16 min (with a search for the band edges over many further k-points) on 16 vCPUs (Intel Xeon).", "Together these used 37 vCPU-hours."]}}